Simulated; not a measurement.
{"formula": "NiGeSe3", "space_group": "C2/m", "property": "dielectric response", "method": {"name": "r²SCAN perturbation theory for the field, and r²SCAN+rVV10 finite displacements for the vibrations, at 0 K", "program": "dft", "known_error": "In our tests against measurements, in r²SCAN, electronic permittivities over 5, in transition metals' compounds, were typically 16% too high (12 crystals), and static ones under 20 in those compounds were 13% off (10, mostly measured at room temperature)."}, "notes": ["In our tests on crystals that have gaps under 1.5 eV and no Pb or Bi, the electronic permittivity was up to 40% off.", "The indices and the reflectance, at normal incidence, hold well below the gap and above the vibrations, and the polarisability is by Clausius and Mossotti's relation. A single permittivity is a mean over directions, and the single index and the reflectance follow from the mean electronic permittivity. The principal indices are listed lowest first, and the birefringence is their spread.", "Tensors have x along a and y in the plane of a and b, and a Born tensor is that of the atom at its site's listed position, with a row for each direction of the field. An element's sites are numbered in the structure's order.", "The listed frequencies are harmonic, at Γ and transverse, with each degenerate set given once. Stability away from Γ wasn't calculated."], "caution": "Some of these results are doubtful; see the notes after them.", "structure": {"cell": {"a": 14.774, "b": 3.513, "c": 9.271, "beta": 104.78}, "sites": [["Ni", "4i", 0.1194, 0, 0.4676], ["Ge", "4i", 0.4133, 0, 0.2017], ["Se", "4i", 0.1303, 0, 0.9699], ["Se", "4i", 0.3159, 0, 0.3728], ["Se", "4i", 0.4204, 0, 0.7003]], "relaxed_in": "r²SCAN+rVV10", "starting_structure": "a calculated one from the Alexandria database"}, "values": {"static_permittivity": 10.8, "electronic_permittivity": 9.88, "ionic_permittivity": 0.9, "refractive_index": 3.14, "principal_refractive_indices": [2.924, 3.042, 3.439], "birefringence": 0.514, "reflectance_below_the_gap": 0.268, "electronic_polarisability_Å3_per_formula_unit": 20.8, "static_permittivity_tensor": [[9.92, 0, -0.38], [0, 13.1, 0], [-0.38, 0, 9.27]], "electronic_permittivity_tensor": [[9.19, 0, -0.2], [0, 11.8, 0], [-0.2, 0, 8.62]], "born_charges_e": [{"site": "Ni", "mean": 0.24, "tensor": [[-0.17, 0, -0.25], [0, 1.22, 0], [0.02, 0, -0.32]]}, {"site": "Ge", "mean": 2.35, "tensor": [[2.0, 0, -0.13], [0, 2.66, 0], [-0.12, 0, 2.37]]}, {"site": "Se1", "mean": -1.48, "tensor": [[-0.57, 0, -0.08], [0, -2.51, 0], [-0.16, 0, -1.36]]}, {"site": "Se2", "mean": -0.5, "tensor": [[-0.16, 0, 0.4], [0, -0.84, 0], [0.28, 0, -0.51]]}, {"site": "Se3", "mean": -0.61, "tensor": [[-1.1, 0, 0.06], [0, -0.53, 0], [-0.02, 0, -0.19]]}], "infrared_active_frequencies_cm-1": [72, 74, 95, 135, 168, 177, 207, 262, 281, 288, 289, 309], "permittivity_that_each_adds": [0.04, 0.0, 0.08, 0.05, 0.01, 0.01, 0.0, 0.38, 0.08, 0.05, 0.05, 0.14], "other_optical_frequencies_cm-1": [37, 43, 49, 56, 64, 94, 113, 172, 208, 220, 256, 263, 287, 289, 321], "highest_polar_longitudinal_frequency_cm-1": 316}, "ground_state": {"method": "r²SCAN+rVV10", "program": "dft", "energy_above_hull_meV_per_atom": 49, "magnetic_order": "none"}, "notes_on_the_results": {"notes": ["The least direct gap is only 0.97 eV in r²SCAN+rVV10, whose gaps are usually too narrow, so the electronic permittivity and the figures that grow with it may be too large. In our tests r²SCAN's ε∞ was 7% above measurement in GaAs, but 29% in Cu₂O, whose band edge has d states.", "Of the 0.90 that the ions add to the mean permittivity, 0.38 comes from the vibration at 262 cm⁻¹ (kinetic energy 52% Ge and 48% Se), 0.14 from that at 309 cm⁻¹ (61% Ge and 39% Se) and 0.08 from that at 95 cm⁻¹ (74% Se and 17% Ge). The polar vibrations' mean frequency, weighted by what each adds and taken over inverse squares, is 197 cm⁻¹. That leaves out those under 95 cm⁻¹, which together add only 0.04.", "The lowest optical vibration's kinetic energy is 78% Se and 13% Ni, and the highest one's 61% Ge and 39% Se.", "The structure's symmetry forbids piezoelectricity.", "The remaining notes are on the crystal's structure and ground state.", "The crystal's relaxation moved far from the starting structure.", "At its size, the gap in r²SCAN+rVV10 is typically 20 to 40% too narrow, by our tests, and can be under half the real one."]}, "run_times": {"this_property": ["r²SCAN+rVV10 finite-difference Γ-point phonons with their ground state (10 atoms, 120 k-points): 4.2 min on 16 vCPUs (Intel Xeon).", "r²SCAN DFPT permittivity and Born charges with their ground state (10 atoms, 120 k-points, further k-points of its own for the field's response): 87 s on 16 vCPUs (AMD EPYC).", "Together these used 91 vCPU-minutes."]}}